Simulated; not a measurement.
{"material": "amorphous SiO₂/largely crystalline HfO₂ with an oxide layer of 50% Ce and 50% Zr", "family": "dipole layers between amorphous silica and largely crystalline hafnia", "design": {"dopant": "Ce", "codopant": "Zr", "share": 50}, "added_cations_1e14_per_cm2": {"Ce": 3.63, "Zr": 3.63}, "method": "Learned potentials made this structure. NEP89 quenched the two films, and PET-MAD relaxed them, and then, with every mass set to 25 u, melted the middle of the stack at 5000 K, held it at 3200 K for 4.5 ps, cooled it to 1400 K in 9 ps and then to 100 K, and relaxed it. r²SCAN at 500 eV (PAW, Γ point, dipole correction) then relaxed it for up to 12 steps, towards 0.12 eV/Å. Atoms tagged 0 stayed where the potentials put them, and those tagged 2 moved as one body. The undoped stacks' and crystalline oxides' values were calculated beforehand in the DFT code, with the same PAW files. A threshold shift is the vacuum step of a blank, which is the same stack with a layer of HfO₂, less this stack's.", "check_against_measurements": "This method missed its check: for six elements, differences between mean shifts were 0.32 V off, where 0.25 was allowed and predicting no change gives 0.44. That supports a large change's direction, and not its size. The other quantities are unchecked. No measured shift was compared for Ce. No measured shift was compared for Zr.", "limits": "There is no silicon channel, gate metal or fixed charge, and the layer was put at the interface by hand. The potentials have no explicit long-range electrostatics. PET-MAD's energies favour large dipoles more than r²SCAN's do, so it probably exaggerates differences between layers. The slab's free faces can set its gap. The melt's height is fixed by an assumed volume for each oxide, which the added thickness mostly repeats.", "note": "This is one small glass. Its step scatters from glass to glass by 0.6 to 1.2 V, depending on the layer, so only the mean of many is a prediction. A state's shares are as the DFT code divides it among the atoms, and another division would give other shares.", "zero_of_the_shifts": "The blank only adds HfO₂ to HfO₂, which should shift nothing, yet its vacuum step lies 0.26 ± 0.05 V from that of the stack with no layer, for an unknown cause. So the zero of these shifts is unsure by about that much, and those from the blank were mostly more negative than the measured ones.", "threshold_shift_of_all_cells_V": {"mean": -0.404, "standard_error": 0.06, "cells": 124, "mean_from_the_stack_with_no_layer": -0.144}, "r2SCAN": {"vacuum_step_hafnia_less_silica_eV": -1.24, "slab_gap_eV": 1.353, "highest_filled_state_shares": {"O": 0.94, "Si": 0.0, "Hf": 0.05, "Ce": 0.01, "Zr": 0.0}, "lowest_empty_state_shares": {"O": 0.04, "Si": 0.0, "Hf": 0.0, "Ce": 0.96, "Zr": 0.0}, "threshold_shift_V": 0.15, "largest_force_left_eV_per_angstrom": 0.651, "dopants": {"Ce": {"effective_coordination_number": 5.33, "oxygen_bond_angstrom": 2.252, "share_of_its_oxygens_on_Si": 0.14, "share_of_its_oxygens_on_Hf": 0.57}, "Zr": {"effective_coordination_number": 4.46, "oxygen_bond_angstrom": 2.035, "share_of_its_oxygens_on_Si": 0.39, "share_of_its_oxygens_on_Hf": 0.22}}, "Si_O_Si_bridges": 44, "oxygens_on_one_Si": 8, "O_O_bonds": 0}, "structure_from_the_learned_potentials": {"cell_angstrom": [10.5, 10.5, 30.0], "elements": "O O O Si O O Si Si O O O O O O Si O O Si Si O O O Si O O Si Si Si Si O O O Si Si O O O O O O O O O Si O Si O O O O O O Si Si Si O Si O Si O Si O O Si O Si Si O O O O O O O Hf Hf O O O Hf O O O Hf O Hf Hf O O O O Hf O Hf O O Hf O Hf O Hf O O Hf O Hf O O O O O O Hf O O O O Hf Hf Hf O O O O O Hf O Hf O O O Hf Hf Hf O O Hf O Hf O O O O O O O O O O O Ce O Zr O O O O Ce Zr O O O Zr O Ce O Zr Ce", "tags": "010101000100110001111001111100000010100001110011001100111000000011110011212111122111122221111111211112222122122221112211222111121211211221221121111111111111111111111111", "positions_angstrom": [[1.491, 1.993, 9.071], [2.508, 3.338, 10.892], [9.067, 2.102, 5.566], [3.834, 6.543, 12.332], [9.126, 8.83, 7.723], [3.668, 4.935, 12.336], [10.117, 4.784, 8.447], [3.852, 3.66, 6.734], [1.049, 8.034, 7.79], [5.304, 7.019, 12.806], [8.272, 7.332, 5.723], [5.706, 0.946, 8.292], [7.662, 2.133, 9.971], [0.203, 10.2, 9.072], [5.2, 6.271, 7.349], [8.322, 10.027, 5.528], [3.523, 3.583, 8.295], [0.846, 0.828, 9.988], [2.341, 3.969, 12.364], [6.053, 0.18, 20.431], [8.491, 8.716, 11.973], [2.605, 4.09, 5.822], [10.39, 8.672, 8.726], [1.978, 0.064, 10.877], [9.256, 6.207, 11.955], [8.72, 2.087, 11.224], [7.51, 10.008, 11.764], [9.938, 4.777, 11.61], [1.323, 4.971, 6.197], [8.034, 4.657, 5.919], [4.728, 7.453, 6.343], [4.507, 6.543, 8.796], [7.152, 0.854, 9.044], [3.943, 8.838, 6.639], [3.303, 7.159, 10.899], [4.949, 4.838, 6.645], [10.171, 4.711, 10.015], [9.481, 3.463, 7.743], [6.614, 1.457, 5.847], [8.233, 0.871, 7.825], [0.058, 4.29, 5.457], [7.182, 10.126, 10.14], [7.267, 5.623, 14.596], [3.946, 7.96, 9.574], [1.112, 4.947, 7.825], [1.286, 8.006, 6.177], [10.198, 1.553, 10.845], [3.912, 1.443, 9.87], [4.82, 10.1, 6.212], [6.773, 6.34, 7.61], [8.922, 3.539, 11.939], [10.14, 7.829, 10.069], [9.26, 3.594, 6.126], [5.319, 1.043, 6.702], [2.912, 2.66, 9.492], [2.906, 6.821, 13.708], [3.615, 0.201, 10.881], [9.29, 6.03, 7.808], [9.034, 8.709, 6.099], [0.013, 8.662, 5.449], [8.076, 6.075, 6.726], [2.578, 8.879, 5.789], [1.52, 6.485, 5.7], [8.101, 0.973, 6.202], [6.36, 9.762, 12.866], [3.436, 6.407, 15.293], [9.758, 7.738, 11.652], [0.496, 8.09, 12.592], [3.565, 8.89, 8.218], [4.25, 2.17, 6.306], [4.377, 9.31, 10.445], [8.146, 0.942, 12.22], [6.948, 5.425, 23.844], [5.884, 9.045, 18.283], [4.236, 5.662, 23.944], [4.649, 9.207, 20.168], [2.631, 5.563, 18.544], [3.866, 0.225, 18.683], [0.876, 4.728, 12.348], [4.352, 1.759, 23.984], [8.26, 0.31, 23.986], [4.717, 7.343, 15.702], [7.521, 4.227, 20.719], [9.452, 8.852, 20.233], [3.385, 9.458, 21.805], [7.017, 7.352, 23.158], [1.453, 3.618, 22.375], [5.314, 7.375, 24.377], [0.033, 3.542, 23.963], [2.686, 2.719, 17.831], [7.982, 2.199, 18.91], [1.206, 4.051, 18.412], [0.453, 1.275, 15.371], [1.738, 10.348, 19.046], [8.36, 1.362, 21.636], [2.526, 6.594, 20.94], [9.61, 9.132, 23.779], [10.145, 8.625, 15.435], [4.043, 5.44, 20.099], [2.469, 3.792, 20.444], [9.612, 1.66, 20.0], [8.076, 8.11, 24.551], [8.363, 6.235, 22.013], [9.226, 5.162, 23.538], [5.743, 2.009, 22.551], [3.786, 2.192, 19.402], [2.766, 2.168, 22.902], [4.946, 5.449, 22.129], [0.356, 10.311, 20.706], [2.381, 5.074, 23.381], [3.03, 0.051, 24.143], [8.535, 9.066, 22.069], [6.438, 3.93, 22.396], [0.011, 5.849, 18.442], [5.149, 7.264, 20.072], [5.076, 3.582, 20.273], [10.309, 6.822, 24.024], [4.225, 8.989, 23.613], [6.555, 7.112, 18.475], [6.835, 0.492, 18.397], [4.683, 3.709, 24.458], [5.544, 0.07, 24.104], [8.071, 3.349, 23.442], [2.793, 9.442, 14.58], [0.096, 7.194, 20.722], [9.192, 5.534, 20.208], [5.627, 9.769, 15.286], [9.437, 1.854, 23.321], [0.681, 3.906, 16.498], [0.258, 0.404, 23.931], [7.069, 3.918, 16.624], [6.647, 3.722, 18.805], [6.88, 0.169, 22.478], [1.486, 7.125, 19.179], [0.347, 1.282, 18.436], [2.929, 7.402, 23.839], [1.739, 0.272, 22.41], [2.899, 8.562, 19.078], [1.345, 6.879, 22.632], [5.85, 8.823, 22.21], [0.318, 2.009, 21.816], [0.041, 5.069, 21.936], [0.887, 8.848, 22.747], [8.602, 10.327, 19.22], [5.976, 2.561, 14.047], [3.748, 1.27, 15.49], [3.98, 4.884, 15.371], [2.539, 1.057, 20.543], [8.017, 5.29, 18.461], [10.141, 3.65, 19.703], [9.922, 10.395, 16.674], [2.112, 7.007, 16.008], [5.921, 4.214, 15.057], [7.866, 0.275, 16.693], [4.065, 0.656, 12.342], [1.823, 10.153, 17.006], [7.566, 7.218, 16.655], [3.763, 9.593, 16.511], [1.304, 8.232, 14.428], [0.294, 8.771, 18.606], [8.106, 7.42, 19.683], [5.408, 5.403, 18.463], [5.076, 0.799, 13.997], [2.308, 3.063, 13.694], [8.76, 5.504, 16.451], [5.539, 2.101, 18.19], [1.954, 2.444, 15.598], [6.467, 7.914, 14.401]]}, "structure_after_r2SCAN": {"cell_angstrom": [10.5, 10.5, 30.0], "elements": "O O O Si O O Si Si O O O O O O Si O O Si Si O O O Si O O Si Si Si Si O O O Si Si O O O O O O O O O Si O Si O O O O O O Si Si Si O Si O Si O Si O O Si O Si Si O O O O O O O Hf Hf O O O Hf O O O Hf O Hf Hf O O O O Hf O Hf O O Hf O Hf O Hf O O Hf O Hf O O O O O O Hf O O O O Hf Hf Hf O O O O O Hf O Hf O O O Hf Hf Hf O O Hf O Hf O O O O O O O O O O O Ce O Zr O O O O Ce Zr O O O Zr O Ce O Zr Ce", "tags": "010101000100110001111001111100000010100001110011001100111000000011110011212111122111122221111111211112222122122221112211222111121211211221221121111111111111111111111111", "positions_angstrom": [[1.491, 1.993, 9.071], [2.477, 3.444, 10.84], [9.067, 2.102, 5.566], [3.697, 6.596, 12.382], [9.126, 8.83, 7.723], [3.452, 5.005, 12.458], [10.117, 4.784, 8.447], [3.852, 3.66, 6.734], [1.049, 8.034, 7.79], [5.223, 6.713, 12.996], [8.272, 7.332, 5.723], [5.706, 0.946, 8.292], [7.635, 2.118, 9.991], [0.206, 10.172, 9.152], [5.2, 6.271, 7.349], [8.322, 10.027, 5.528], [3.523, 3.583, 8.295], [0.855, 0.845, 10.012], [2.191, 3.981, 12.329], [5.629, 0.784, 19.839], [8.393, 8.673, 11.921], [2.605, 4.09, 5.822], [10.39, 8.672, 8.726], [1.993, 0.117, 10.917], [9.097, 6.174, 11.869], [8.718, 2.078, 11.223], [7.51, 10.01, 11.678], [9.832, 4.766, 11.582], [1.323, 4.971, 6.197], [8.034, 4.657, 5.919], [4.728, 7.453, 6.343], [4.507, 6.543, 8.796], [7.152, 0.854, 9.044], [3.943, 8.838, 6.639], [3.331, 7.185, 10.904], [4.949, 4.838, 6.645], [10.136, 4.665, 10.009], [9.481, 3.463, 7.743], [6.614, 1.457, 5.847], [8.233, 0.871, 7.825], [0.058, 4.29, 5.457], [7.208, 10.094, 10.073], [7.392, 6.04, 14.216], [3.953, 7.974, 9.568], [1.112, 4.947, 7.825], [1.286, 8.006, 6.177], [10.206, 1.598, 10.842], [3.91, 1.485, 9.867], [4.82, 10.1, 6.212], [6.773, 6.34, 7.61], [8.848, 3.523, 11.945], [10.013, 7.751, 9.972], [9.26, 3.594, 6.126], [5.319, 1.043, 6.702], [2.897, 2.687, 9.488], [2.795, 7.186, 13.646], [3.625, 0.251, 10.891], [9.29, 6.03, 7.808], [9.034, 8.709, 6.099], [0.013, 8.662, 5.449], [8.076, 6.075, 6.726], [2.578, 8.879, 5.789], [1.52, 6.485, 5.7], [8.101, 0.973, 6.202], [6.299, 9.862, 12.705], [3.246, 6.81, 15.267], [9.627, 7.675, 11.537], [0.411, 8.033, 12.381], [3.565, 8.89, 8.218], [4.25, 2.17, 6.306], [4.359, 9.342, 10.449], [8.184, 0.899, 12.202], [6.482, 6.035, 23.235], [5.452, 9.65, 17.716], [3.77, 6.272, 23.334], [4.23, 9.792, 19.604], [2.217, 6.079, 17.989], [3.451, 0.793, 18.249], [0.753, 4.769, 12.338], [3.887, 2.37, 23.374], [7.794, 0.921, 23.376], [4.536, 7.69, 15.778], [7.11, 4.808, 20.14], [8.98, 9.441, 19.603], [2.918, 10.067, 21.18], [6.552, 7.963, 22.548], [0.988, 4.228, 21.765], [4.849, 7.985, 23.767], [-0.432, 4.153, 23.354], [2.305, 3.211, 17.378], [7.561, 2.786, 18.271], [0.817, 4.558, 17.916], [-0.258, 1.827, 14.871], [1.284, 10.988, 18.454], [7.895, 1.959, 21.017], [2.062, 7.242, 20.291], [9.145, 9.743, 23.17], [9.771, 9.099, 14.978], [3.608, 6.043, 19.537], [2.043, 4.369, 19.886], [9.16, 2.27, 19.404], [7.611, 8.721, 23.941], [7.897, 6.845, 21.403], [8.76, 5.772, 22.928], [5.277, 2.619, 21.941], [3.397, 2.756, 18.961], [2.301, 2.779, 22.292], [4.48, 6.059, 21.52], [-0.144, 10.921, 20.083], [1.916, 5.685, 22.771], [2.565, 0.662, 23.534], [8.069, 9.676, 21.459], [5.972, 4.541, 21.786], [-0.4, 6.381, 17.779], [4.702, 7.847, 19.448], [4.662, 4.183, 19.778], [9.844, 7.432, 23.414], [3.76, 9.599, 23.004], [6.065, 7.667, 17.806], [6.382, 1.102, 17.791], [4.218, 4.32, 23.849], [5.078, 0.68, 23.494], [7.605, 3.959, 22.833], [2.331, 9.866, 14.289], [-0.367, 7.804, 20.027], [8.732, 6.151, 19.623], [5.325, 9.958, 14.975], [8.972, 2.464, 22.711], [0.284, 4.265, 16.027], [-0.208, 1.015, 23.321], [6.604, 4.48, 16.061], [6.191, 4.298, 18.264], [6.414, 0.779, 21.868], [1.066, 7.708, 18.483], [-0.099, 1.936, 17.848], [2.463, 8.013, 23.23], [1.274, 0.883, 21.801], [2.475, 9.155, 18.335], [0.88, 7.49, 22.022], [5.385, 9.434, 21.601], [-0.15, 2.624, 21.21], [-0.407, 5.705, 21.328], [0.422, 9.459, 22.137], [8.182, 10.896, 18.477], [5.8, 3.085, 13.632], [3.749, 1.529, 15.227], [3.76, 5.286, 15.205], [2.016, 1.672, 19.979], [7.58, 5.836, 17.894], [9.692, 4.262, 19.135], [9.35, 10.939, 16.114], [1.887, 7.526, 15.878], [5.62, 4.854, 14.365], [7.25, 0.978, 15.969], [4.113, 0.778, 12.313], [1.482, 11.137, 16.417], [7.318, 7.771, 16.138], [3.448, 10.018, 16.15], [0.996, 8.531, 14.222], [-0.11, 9.409, 17.96], [7.632, 8.017, 19.029], [4.975, 5.942, 17.938], [5.173, 1.189, 13.874], [2.159, 2.991, 13.569], [8.511, 5.739, 15.994], [5.082, 2.685, 17.7], [1.529, 2.51, 15.436], [6.41, 8.246, 14.285]]}, "run_times": ["melt and quench of 2 cells with the learned potential PET-MAD, 64 runs (168 atoms): 3,961 to 6,236 s each on 4 vCPUs (AMD EPYC, Intel Xeon).", "r²SCAN relaxation, 126 runs (168 atoms): 419 to 7,261 s each on 16 vCPUs (AMD EPYC, Intel Xeon).", "HSE06 single point, 4 runs (168 atoms): 572 to 2,660 s each on 16 vCPUs (AMD EPYC, Intel Xeon).", "r²SCAN relaxation, with no result as it passed its time limit: 21,604 s on 16 vCPUs (AMD EPYC)."]}